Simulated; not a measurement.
{"material": "amorphous Al₉₂Hf₈ oxynitride with 17% N", "family": "amorphous high-κ oxides", "design": {"base": "Al", "second": "Hf", "second_percent": 8, "third": null, "third_percent": 0, "fourth": null, "fourth_percent": 0, "nitrogen": 17}, "nominal_atomic_percent": {"Al": 38.03, "Hf": 3.31, "N": 9.97, "O": 48.69}, "method": "One cell of this glass, which learned potentials quenched from the melt and DFT then relaxed. One cell's values scatter about the glass's. Springs kept the hot anions from pairing. So fast a quench leaves more disorder than a real glass has, and the composition may really crystallise or unmix. VASP then calculated the cells in r²SCAN+rVV10 at one k-point, without spin. A cell counts as relaxed if no force is over 0.15 eV/Å. A learned potential proposes how the ions follow a strain or a field, and directions in which it slides are pinned. That can leave one cell's modulus a fifth too high. The moduli are Voigt's averages, an upper bound. Neighbours are counted within 1.32 times the cation's usual distance to its three nearest anions, and their means are over the cations. The mean bond length averages each kind of bond's median. The formation energy is from the elements' crystals and molecules, whose runs had their own cutoff and k-meshes, with no correction. The electrons' responses are plain r²SCAN's. The spectrum is of independent electrons on a finer mesh, with the empty bands raised by HSE06's shift. Tauc's line is fitted where α is 30,000 to 200,000 per cm, and no gap is given where it ends well below the cells' lowest transitions. The index is at 633 nm, from ε∞ in a finite field, with that spectrum's dispersion.", "check_against_measurements": {"summary": "Against measurements on dense films and bulk glasses of oxides and oxynitrides, this method's mean error, and its root-mean-square error in a change, were: density 1% low and 5% (45 cases); Young's modulus 18% low and 21% (29 cases); index 1% high and 3% (34 cases); dielectric constant κ 3% low and 37% (76 cases); Tauc gap 13% low and 23% (31 cases, and 1 with no value). Over amorphous materials of all sorts, they were 1% high and 2% for 50 bond lengths, and 1% high and 13% for 53 coordination numbers. No formation energy or thermal conductivity was compared.", "properties": {"density": {"bar": "met", "least_change_taken_as_resolved": "12%"}, "Young's modulus": {"bar": "missed, with an error in a change of 21% (23% among films), against a bar of 11% and 64% for predicting no change", "least_change_taken_as_resolved": "26%"}, "refractive index": {"bar": "missed, with an error in a change of 4.1% among films, against a bar of 3.5% and 19% for predicting no change", "least_change_taken_as_resolved": "7%"}, "dielectric constant κ": {"bar": "missed, with an error in a change of 37% (45% among films), against a bar of 15% and 90% for predicting no change", "least_change_taken_as_resolved": "57%"}, "Tauc gap": {"bar": "missed, with an error in a change of 23%, against a bar of 9% and 39% for predicting no change", "least_change_taken_as_resolved": "26%"}, "mean bond length": {"bar": "missed, with an error in a change of 2.7% among films, against a bar of 2% and 22% for predicting no change", "least_change_taken_as_resolved": "4%"}, "mean coordination number": {"bar": "missed, with an error in a change of 13% (15% among films), against a bar of 10% and 69% for predicting no change", "least_change_taken_as_resolved": "17%"}}}, "atoms_in_the_cell": {"Al": 38, "Hf": 3, "N": 10, "O": 48}, "density_g_per_cm3": 3.72, "youngs_modulus_gpa": 173.049, "mean_coordination": 4.561, "mean_bond_length_angstrom": 1.859, "formation_energy_ev_per_atom": -2.87, "static_dielectric_constant": 9.372, "refractive_index": 1.788, "tauc_gap_ev": 4.911, "bulk_modulus_gpa": 130.427, "shear_modulus_gpa": 67.657, "electronic_dielectric_constant": 3.129, "hse06_gap_between_levels_at_gamma_ev": 4.162, "failures": [], "structure_from_the_learned_potential": {"cubic_cell_side_angstrom": 10.34, "positions_angstrom": {"Al": [[3.856, 3.082, 10.055], [8.87, 9.206, 0.038], [4.732, 0.036, 9.864], [2.857, 4.065, 7.502], [6.615, 2.705, 10.327], [7.428, 8.731, 5.716], [1.891, 9.436, 10.12], [8.366, 3.316, 8.12], [9.152, 8.405, 3.544], [7.455, 4.783, 5.542], [7.548, 4.878, 2.372], [2.946, 3.999, 2.204], [3.77, 1.486, 1.754], [2.622, 0.738, 7.489], [3.067, 5.364, 5.232], [7.223, 6.21, 10.222], [6.184, 2.816, 3.301], [10.335, 3.688, 1.946], [2.149, 6.74, 8.067], [6.53, 8.007, 8.27], [0.563, 2.563, 6.235], [8.837, 0.908, 2.413], [9.595, 8.475, 7.288], [1.7, 7.613, 3.573], [4.908, 6.251, 2.641], [7.536, 0.387, 8.13], [3.801, 9.207, 2.217], [5.413, 10.031, 6.688], [0.167, 5.236, 4.13], [4.96, 6.688, 6.055], [10.055, 7.09, 1.186], [0.056, 5.067, 9.643], [10.099, 5.553, 6.805], [2.614, 6.63, 0.738], [0.937, 2.02, 0.455], [10.294, 0.718, 8.296], [7.686, 1.712, 5.345], [5.647, 4.94, 8.242]], "Hf": [[3.838, 1.955, 4.722], [6.676, 8.411, 1.857], [0.574, 0.024, 4.931]], "N": [[4.29, 2.941, 2.942], [2.527, 2.715, 0.893], [7.169, 0.214, 6.324], [4.281, 3.865, 8.567], [5.031, 1.735, 0.239], [3.74, 5.449, 1.482], [5.671, 8.27, 6.455], [9.051, 9.792, 8.563], [3.383, 6.132, 6.885], [6.605, 6.283, 1.687]], "O": [[0.258, 8.601, 0.247], [7.415, 8.106, 9.989], [6.174, 5.429, 6.574], [1.755, 1.646, 5.05], [9.011, 5.731, 5.35], [2.012, 2.409, 7.551], [3.314, 3.712, 5.704], [7.007, 3.348, 1.598], [3.217, 10.185, 8.892], [7.431, 8.465, 3.93], [0.581, 4.288, 5.816], [8.712, 8.124, 1.763], [7.673, 1.679, 3.487], [9.838, 2.307, 7.8], [2.509, 7.881, 2.038], [1.035, 10.264, 7.092], [7.543, 1.917, 9.003], [0.893, 0.658, 9.755], [0.989, 5.938, 0.676], [5.109, 9.249, 0.819], [1.707, 6.164, 4.535], [5.942, 9.888, 8.556], [2.828, 10.268, 1.072], [6.844, 4.427, 3.928], [9.809, 10.021, 3.254], [5.823, 2.154, 4.973], [7.773, 3.277, 6.417], [6.995, 4.273, 9.334], [8.99, 5.979, 0.158], [1.53, 5.076, 8.488], [0.463, 7.155, 7.399], [9.285, 4.861, 8.175], [4.961, 8.027, 2.921], [8.029, 0.087, 1.073], [10.304, 3.52, 0.148], [1.932, 9.041, 4.449], [7.99, 7.743, 7.232], [0.033, 7.117, 3.114], [9.25, 4.725, 2.805], [2.534, 7.669, 9.574], [9.456, 8.829, 5.5], [3.983, 0.605, 6.395], [9.579, 1.596, 5.367], [1.318, 4.169, 3.007], [10.223, 1.912, 1.938], [4.504, 6.008, 4.407], [5.894, 6.521, 8.994], [4.015, 0.375, 3.19]]}}, "structure_relaxed_by_dft": {"cubic_cell_side_angstrom": 10.329, "positions_angstrom": {"Al": [[3.832, 2.996, 9.978], [8.856, 9.195, 0.042], [4.725, 0.021, 9.85], [2.85, 4.072, 7.489], [6.611, 2.696, 10.315], [7.423, 8.708, 5.718], [1.883, 9.424, 10.125], [8.362, 3.313, 8.109], [9.142, 8.388, 3.535], [7.445, 4.779, 5.535], [7.539, 4.873, 2.367], [2.956, 4.006, 2.176], [3.776, 1.489, 1.753], [2.616, 0.733, 7.468], [3.058, 5.367, 5.223], [7.213, 6.206, 10.213], [6.176, 2.809, 3.296], [0.002, 3.693, 1.944], [2.147, 6.737, 8.06], [6.522, 7.997, 8.262], [0.561, 2.557, 6.229], [8.825, 0.912, 2.412], [9.586, 8.47, 7.287], [1.704, 7.612, 3.571], [4.909, 6.251, 2.652], [7.524, 0.388, 8.119], [3.792, 9.202, 2.234], [5.41, 10.017, 6.674], [0.171, 5.232, 4.126], [4.955, 6.676, 6.056], [10.042, 7.078, 1.185], [0.059, 5.061, 9.631], [10.08, 5.557, 6.79], [2.613, 6.634, 0.739], [0.934, 2.013, 0.462], [10.285, 0.716, 8.3], [7.672, 1.711, 5.341], [5.648, 4.927, 8.237]], "Hf": [[3.837, 1.963, 4.721], [6.665, 8.41, 1.856], [0.563, 0.02, 4.926]], "N": [[4.293, 2.946, 2.93], [2.533, 2.711, 0.874], [7.169, 0.205, 6.316], [4.291, 3.831, 8.534], [5.032, 1.716, 0.229], [3.737, 5.477, 1.501], [5.667, 8.256, 6.455], [9.036, 9.78, 8.555], [3.376, 6.117, 6.882], [6.594, 6.28, 1.691]], "O": [[0.254, 8.587, 0.245], [7.403, 8.099, 9.976], [6.17, 5.42, 6.572], [1.758, 1.637, 5.063], [8.996, 5.732, 5.335], [2.014, 2.406, 7.551], [3.295, 3.716, 5.692], [6.998, 3.34, 1.596], [3.205, 10.185, 8.886], [7.424, 8.442, 3.932], [0.571, 4.284, 5.809], [8.698, 8.116, 1.755], [7.657, 1.669, 3.486], [9.826, 2.297, 7.784], [2.497, 7.892, 2.031], [1.025, 10.252, 7.086], [7.537, 1.917, 8.989], [0.884, 0.648, 9.76], [0.991, 5.933, 0.671], [5.095, 9.227, 0.817], [1.691, 6.173, 4.548], [5.931, 9.877, 8.543], [2.825, 10.265, 1.083], [6.838, 4.422, 3.922], [9.791, 10.006, 3.246], [5.82, 2.159, 4.979], [7.773, 3.275, 6.404], [6.995, 4.27, 9.331], [8.98, 5.977, 0.151], [1.532, 5.072, 8.479], [0.464, 7.15, 7.391], [9.283, 4.853, 8.163], [4.959, 8.026, 2.931], [8.012, 0.093, 1.074], [10.291, 3.513, 0.148], [1.948, 9.046, 4.44], [7.99, 7.726, 7.231], [0.039, 7.115, 3.1], [9.243, 4.729, 2.803], [2.533, 7.67, 9.562], [9.45, 8.822, 5.497], [3.982, 0.605, 6.387], [9.568, 1.599, 5.347], [1.328, 4.173, 2.997], [10.211, 1.917, 1.947], [4.503, 6.001, 4.411], [5.88, 6.512, 8.987], [4.023, 0.385, 3.194]]}}, "run_times": ["melt and quench on the learned potential PET-MAD-S 1.6 (with VASP's single points, to correct its pressure), 6 runs (99 to 102 atoms): 3,243 to 6,287 s each on 4 vCPUs (AMD EPYC, Intel Xeon).", "r²SCAN+rVV10 relaxation in VASP, 6 runs (99 to 102 atoms): 286 to 529 s each on 16 vCPUs (AMD EPYC).", "r²SCAN response to a field in VASP, 4 runs (99 to 102 atoms): 831 to 1,233 s each on 16 vCPUs (AMD EPYC).", "r²SCAN+rVV10 force constants in VASP, 4 runs (99 to 102 atoms): 496 to 810 s each on 16 vCPUs (AMD EPYC).", "r²SCAN+rVV10 elastic constants in VASP, 6 runs (99 to 102 atoms): 523 to 1,472 s each on 16 vCPUs (AMD EPYC, Intel Xeon).", "HSE06 levels in VASP, 4 runs (99 to 102 atoms): 97 to 168 s each on 16 vCPUs (AMD EPYC, Intel Xeon).", "r²SCAN optical spectrum in VASP, 4 runs (99 to 102 atoms): 380 to 603 s each on 16 vCPUs (AMD EPYC)."]}